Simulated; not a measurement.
{"fragment": "CHCC(O)CHCHCC", "formula": "C7H3O", "face": "Rh(100)", "about": "Part of a network of reactions for the thermal atomic layer deposition of Rh on itself. The slab was cut from the crystal at rev-vdW-DF2's lattice (a = 3.811 Å), and is 7.6 Å thick, with its lowest 60% of atoms held. In rev-vdW-DF2 its surface energy is 14% above that of the lowest face that was tried, (111). In rev-vdW-DF2's tests of this slab with Cl, CO and an adatom, a finer k-mesh than the energies' moved an energy of adsorption by up to 0.01 eV (0.6%), a wider cell (where the site was the same) by 0.007 eV (0.4%), and more held layers by 0.02 eV (1.1%), where the percentages are of those energies' mean size.", "method": "Plane-wave PAW DFT. rev-vdW-DF2 made the structures and vibrations, from starts that learned potentials proposed, and r²SCAN+rVV10, optB88-vdW and RPBE are single points on those structures. optB88-vdW is close kin to rev-vdW-DF2, so their agreement shows little, and RPBE has no dispersion, so it binds large fragments too weakly. A star marks what is adsorbed. Each fragment is alone in its cell on a clean face, where a film that grows is crowded and rough. Energies are electronic, with no zero-point energy unless they say so. The slab is Rh80, with its lowest 48 atoms held, in a cell of 1.16 nm² by 25 Å, with a dipole correction. Its k-mesh is 2×2 shifted for structures and 3×3 for energies, which are extrapolated from a Gaussian smearing of 0.2 eV. Each energy had a search for lower electronic states. rev-vdW-DF2's also tested for a magnet, and the other methods have spin only where it found one. Free molecules and solids were relaxed in rev-vdW-DF2 too, in cells and meshes of their own, and each method has one cutoff for them and the slab. Atoms count as bonded within 1.22 times the sum of their covalent radii plus 0.1 Å, and hollows of different stacking aren't told apart. Wavenumbers are with the slab held still, so by the reduced mass the stretch of a bond to one of its atoms is too low, by up to about half where that atom is much the lighter.", "search": "The learned potential PET-MAD relaxed 112 starts, which were made by docking it at random sites. It then tried 96 changes to the lowest. Another learned potential relaxed 144 more starts. DFT relaxed 5 of the proposed structures.", "known_errors": ["Against 9 binding energies of H, O and small molecules on Ru, Rh and Ir, derived from measurements, the mean absolute error was 0.33 eV (29% of the mean size) in rev-vdW-DF2, 0.49 (43%) in r²SCAN+rVV10, 0.33 (29%) in optB88-vdW and 0.29 (25%) in RPBE. In rev-vdW-DF2, all of them were too strong. RPBE's error is mostly that of NH₃ and two alkanes, which it binds too weakly or not at all. In rev-vdW-DF2, 7 differences between them of over 0.2 eV (0.61 on average) were 25% off, and 100% had the right sign. So rev-vdW-DF2 missed our pass mark (0.2 eV and 25%, with differences under 50% off and 85% right in sign). Trends between faces are barely tested. No measured case had a halogen, a precursor or a large ligand, or was on Mo or a compound.", "A random 75 early fragments were searched again, about three times as hard and from another seed. In rev-vdW-DF2 that found a state over 0.1 eV lower (3% of a mean formation energy) in 6 of them, by at most 0.8 eV. The larger ones among them had had about 50 to 65 starts on PET-MAD, where later ones have 112."], "first_starts_that_became_something_else_on_PET-MAD": {"cyclo[C(CH)C(O)CHCHCC]*": 6, "CHCC(O)CCHCC* + H*": 3, "CCCHCHC(O)CC* + H*": 3, "cyclo[C(C)CHCC(O)CHCH]*": 2, "others": 6}, "formation_energy_eV": {"reaction": "7 CH4(g) + H2O(g) → CHCC(O)CHCHCC* + 13.5 H2(g)", "rev-vdW-DF2": 7.38, "r²SCAN+rVV10": 8.13, "optB88-vdW": 7.51, "RPBE": 10.03, "range": "2.65 eV, 32% of their mean size (0.75 eV without RPBE)", "signs": "agree"}, "in_rev-vdW-DF2": {"bonded": "C to 4 Rh; C to 2 Rh (×3); C to 1 Rh (×3)", "bonds_to_the_slab_Å": {"C1–Rh(s)": [1.97, 1.98, 2.44, 2.46], "C2–Rh(s)": [2.03, 2.09], "C3–Rh(s)": [2.2], "C5–Rh(s)": [2.24], "C7–Rh(s)": [2.49], "C9–Rh(s)": [2.04, 2.06], "C10–Rh(s)": [2.08, 2.08]}, "own_bonds_Å": {"C1–C2": 1.38, "C2–C3": 1.42, "C3–C5": 1.47, "C5–C7": 1.52, "C7–O8": 1.23, "C7–C9": 1.5, "C9–C10": 1.42}, "bader_charge_e": -0.97, "bader_charges_e": {"C1": -0.26, "C2": -0.24, "C3": -0.03, "C5": -0.1, "C7": 0.94, "O8": -1.07, "C9": -0.23, "C10": -0.21}, "work_function_eV": {"clean": 5.37, "with_it": 5.43}, "d_band_centre_of_the_bonded_atoms_when_clean_eV": -1.69, "largest_move_of_a_slab_atom_Å": 0.2, "wavenumbers_cm-1": "79 120 185 266 275 320 333 379 409 432 453 489 497 518 586 627 691 719 789 803 898 924 1029 1042 1091 1234 1263 1274 1444 1575 2976 3010 3028", "poses_and_their_eV_above_it_on_the_structures_mesh": [["C to 4 Rh; C to 2 Rh (×3); C to 1 Rh (×3)", 0.0], ["C to 4 Rh; C to 2 Rh (×4); C to 1 Rh (×2); O to 2 Rh", 0.23], ["C to 4 Rh; C to 2 Rh (×3)", 0.25], ["C to 4 Rh; C to 2 Rh (×3); C to 1 Rh; O to 2 Rh", 0.28], ["C to 4 Rh; C to 2 Rh (×3); C to 1 Rh (×2)", 0.3]], "structure_Å": "C1 0.00 0.00 1.11; C2 0.00 -1.31 1.56; C3 -0.85 -2.30 2.12; H4 -1.67 -1.98 2.78; C5 -0.45 -3.71 2.13; H6 -1.06 -4.35 2.78; C7 1.03 -3.95 2.37; O8 1.40 -4.74 3.24; C9 2.00 -3.24 1.48; C10 3.41 -3.10 1.53; H11 3.96 -3.11 2.49; Rh(s) -1.41 -1.73 0.06; Rh(s) -1.34 1.02 0.09; Rh(s) 1.43 -1.75 0.19; Rh(s) 1.39 0.98 0.10; Rh(s) -1.24 -4.38 0.14; Rh(s) 1.42 -4.46 -0.04; Rh(s) 4.08 -1.76 0.10; Rh(s) 4.10 -4.41 0.06"}, "run_times": ["a search for a fragment's poses with the learned potential PET-MAD (91 atoms): 1,180 s on 16 vCPUs (Intel Xeon).", "relaxations with a learned potential, and not DFT (91 atoms): 27 s on one shared H100.", "rev-vdW-DF2 relaxation of a slab, 6 runs (80 to 91 atoms): 67 to 227 s each on 16 vCPUs (AMD EPYC, Intel Xeon).", "rev-vdW-DF2 single point on a slab, with a search for lower electronic states, 3 runs (80 to 91 atoms): 36 to 1,236 s each on 16 vCPUs (AMD EPYC, Intel Xeon).", "r²SCAN+rVV10 single point on a slab, with a search for lower electronic states, 2 runs (80 to 91 atoms): 157 to 269 s each on 16 vCPUs (AMD EPYC).", "optB88-vdW single point on a slab, with a search for lower electronic states, 2 runs (80 to 91 atoms): 81 to 129 s each on 16 vCPUs (AMD EPYC, Intel Xeon).", "RPBE single point on a slab, with a search for lower electronic states, 2 runs (80 to 91 atoms): 75 to 153 s each on 16 vCPUs (AMD EPYC, Intel Xeon).", "rev-vdW-DF2 force constants of an adsorbate by finite differences in the DFT code, 2 runs (91 atoms): 894 to 1,008 s each on 16 vCPUs (AMD EPYC, Intel Xeon)."]}